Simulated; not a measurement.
{"formula": "TiO2", "space_group": "P4_2/mnm", "property": "band gap", "method": {"name": "HSE06, without phonons or spin–orbit coupling, but for the values that name the coupling", "program": "dft", "known_error": "In our tests on 25 oxides of early transition metals to which it gave 2 to 4 eV, HSE06 missed the measured gap, mostly an edge of absorption, by 0.4 eV on average, and was usually too wide."}, "notes": ["The remaining notes are on the crystal's structure and ground state.", "A real form can lie above another if it is made at high pressure or temperature. DFT can also misrank two forms, as r²SCAN puts rutile above anatase, and hcp Co above bcc."], "structure": {"cell": {"a": 4.597, "c": 2.953}, "sites": [["Ti", "2a", 0, 0, 0], ["O", "4f", 0.3046, 0.3046, 0]], "relaxed_in": "r²SCAN", "starting_structure": "a measured one from the Crystallography Open Database"}, "values": {"band_gap_eV": 3.38, "gap_type": "direct", "valence_top_at": "Γ", "conduction_bottom_at": "Γ", "least_direct_gap_eV": 3.38, "band_gap_with_spin_orbit_eV": 3.38}, "measured": ["The measured band gap is 3.03 eV, at an unstated temperature, taken here to be of the form with space group P4_2/mnm (quoted by Kolesov et al., arXiv:1612.05679, 2016).", "A measured gap includes the effects of vibrations and of spin–orbit coupling, which usually narrow it, and an optical one is lower again by the exciton's binding. Where the gap is indirect, a value that isn't said to be direct or indirect may be the lowest direct gap.", "Measured: band gap 3.0 eV (rutile, direct).", "Measured: band gap 3.0 eV (rutile).", "Measured: smallest direct gap 3.2 eV (rutile)."], "ground_state": {"method": "r²SCAN", "program": "dft", "energy_above_hull_meV_per_atom": 14, "band_gap_eV": 2.22, "magnetic_order": "none"}, "notes_on_the_results": {"notes": ["Spin–orbit coupling doesn't change the gap in r²SCAN on this structure, and so is taken not to change HSE06's.", "The remaining notes are on the crystal's structure and ground state.", "The crystal lies 14 meV per atom above another structure of this formula, a measured one (COD 7206075) in space group I4_1/amd."]}, "run_times": {"this_property": ["HSE06 single point with band energies (6 atoms, 200 k-points, bands at 3 k-points): 1.7 min on 16 vCPUs (Intel Xeon).", "r²SCAN+SOC single point with band energies (6 atoms, 144 k-points, with a search for the band edges): 13 s on 16 vCPUs (Intel Xeon).", "Together these used 31 vCPU-minutes.", "Of these, the runs added for a study of the band edges with spin–orbit coupling used 3.5 vCPU-minutes."]}}